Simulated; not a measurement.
{"formula": "RuAs2", "space_group": "Pnnm", "property": "an insulator's quasiparticle gap, with spin–orbit coupling", "method": {"name": "G₀W₀ with spin–orbit coupling, starting from the crystal as relaxed in r²SCAN", "program": "dft", "run_in": "G₀W₀ with spin–orbit coupling", "as_run": ["G₀W₀ from r²SCAN, by the DFT code, on the structure that r²SCAN relaxed in the DFT code, with the screening's full dependence on frequency and without phonons. Each band edge is then moved as spin–orbit coupling moves it in r²SCAN."], "by_quantity": ["band gap, least direct gap: G₀W₀ from r²SCAN, plus r²SCAN's shift by spin–orbit coupling"], "in_general": "One step of many-body perturbation theory corrects the band edges, usually r²SCAN's. With elements beyond Ni, each then moves as spin–orbit coupling moves it in r²SCAN. Excitons and phonons are left out. On 23 heavy-atom crystals it missed measured gaps by 0.2 eV on average and 0.9 at worst, mostly too wide. Beyond those, CsF's was 0.8 too narrow. Copper's filled d levels make gaps about 1 eV too narrow, probably partly because our basis is incomplete. The DFT code calculates the quasiparticle levels, and r²SCAN's with and without the coupling. Our own scripts extrapolate the first in plane waves and k-points, interpolate them onto the crystal's denser bands, and add the coupling's effect.", "caveats": ["No parameter was fitted to measurement, but r²SCAN is G₀W₀'s usual start here because it came nearest to measured gaps in tests, which may have included this crystal."]}, "notes": ["G₀W₀ from r²SCAN, by the DFT code, on the structure that r²SCAN relaxed in the DFT code, with the screening's full dependence on frequency and without phonons. Each band edge is then moved as spin–orbit coupling moves it in r²SCAN."], "caution": "Some of these results are doubtful; see the notes after them.", "structure": {"cell": {"a": 5.435, "b": 6.202, "c": 3.001}, "sites": [["Ru", "2a", 0, 0, 0], ["As", "4g", 0.1708, 0.3668, 0]], "relaxed_in": "r²SCAN", "starting_structure": "a measured one from the Crystallography Open Database"}, "values": {"band_gap_by_G₀W₀_plus_r²SCAN's_shift_by_spin–orbit_coupling_in_eV": 0.86, "least_direct_gap_by_G₀W₀_plus_r²SCAN's_shift_by_spin–orbit_coupling_in_eV": 1.11, "excess_of_the_least_direct_gap_over_the_band_gap_by_G₀W₀_plus_r²SCAN's_shift_by_spin–orbit_coupling_in_eV": 0.25}, "notes_on_the_results": {"notes": ["Band gap in G₀W₀, with spin–orbit coupling: 0.86 eV, indirect, from a point near k = (0, 0.5, 0.18) to a point near k = (0, 0, 0.23). The least direct gap is 1.11 eV, at a point near k = (0, 0.25, 0.25). Here k is in the reciprocal axes of the conventional cell. Without the coupling the band gap is 0.85 eV. The steps and the error that follow are of that gap.", "In r²SCAN, G₀W₀'s two edge states lie 0.66 eV apart. With bare exact exchange in place of r²SCAN's exchange and correlation they would lie 5.6 eV apart, so screening takes back 4.7 eV. The quasiparticles' weights Z are 0.75 at the top and 0.75 at the bottom.", "Convergence: 128 k-points, with the screening and the empty bands cut off at 100 eV, give an unconverged 0.89 eV. Extrapolating the mesh, from 64 and 128 points, changes that by 0.00 eV. Extrapolating the basis, by runs with harder PAW files and cutoffs of up to 400 eV on a coarser mesh, and by a remainder that is fitted to higher cutoffs in small cells, changes it by −0.04 eV. An edge lies between the mesh's points, where the correction is interpolated. The numerical error is about ±0.09 eV, mostly from interpolating between the mesh's k-points."], "on_the_method": {"caveats": ["An edge lies between the mesh's points, where the correction is interpolated. The numerical error is about ±0.09 eV, mostly from interpolating between the mesh's k-points."], "uncertainty_of_the_calculation": {"band gap": "0.09 eV"}}}, "run_times": {"this_calculation": ["G₀W₀@r²SCAN quasiparticle energies with their ground state, 5 runs (6 atoms): from 4 s (4 k-points, 276 bands, 100 eV screening cutoff) to 36 s (4 k-points, 1,884 bands, 400 eV screening cutoff) on 4 vCPUs (AMD EPYC), summing to 75 s.", "G₀W₀@r²SCAN quasiparticle energies with their ground state (6 atoms, 128 k-points, 276 bands, 100 eV screening cutoff): 12 s on 16 vCPUs (AMD EPYC).", "r²SCAN single point with band energies, 2 runs (6 atoms, 224 k-points): 4 s (bands at 5 k-points) and 5 s (bands at 34 k-points) on 4 vCPUs (AMD EPYC).", "r²SCAN+SOC single point with band energies (6 atoms, 160 k-points, with a search for the band edges over many further k-points): 9 s on 16 vCPUs (AMD EPYC).", "Together these used 11 vCPU-minutes."]}}